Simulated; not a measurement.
{"formula": "LaMg4Ni2", "space_group": "Cmmm", "property": "Bader charges", "method": {"name": "r²SCAN, with Bader's analysis of the density", "program": "our DFT code", "known_error": "In our tests on over 100 crystals, our DFT code's and VASP's mean charges of an element differed by 0.01 e in the median, and by about 0.3 e at most, in perchlorates, where our DFT code's match a calculation with all the electrons."}, "notes": ["Sites are numbered by element in the order of the structure's list, and are given only where an element's atoms differ by 0.05 e or more.", "A Bader charge is not an oxidation state: in a salt it's usually smaller, and in an alloy it also counts how the atoms share the space.", "Our own script averages the atoms' charges, and gives any maximum of the density on a bond between two like atoms of a non-metal or metalloid to those atoms.", "Electrons between the atoms, as in an electride, count as an atom's unless the density has a maximum there."], "structure": {"cell": {"a": 4.211, "b": 16.214, "c": 4.187}, "sites": [["La", "2a", 0, 0, 0], ["Mg", "4i", 0, 0.3255, 0], ["Mg", "4j", 0, 0.1746, 0.5], ["Ni", "4j", 0, 0.4283, 0.5]], "relaxed_in": "r²SCAN", "starting_structure": "a calculated one from the Alexandria database"}, "values": {"mean_charges_e": {"La": 1.4, "Mg": 0.94, "Ni": -2.58}, "charges_of_unlike_sites_e": {"Mg1": 0.86, "Mg2": 1.03}, "mean_basin_volumes_Å3": {"La": 23.7, "Mg": 12.3, "Ni": 35.1}}, "ground_state": {"method": "r²SCAN", "program": "our DFT code", "energy_above_hull_meV_per_atom": 61, "magnetic_order": "none"}, "notes_on_the_results": {"notes": ["The remaining notes are on the crystal's structure and ground state.", "Another structure of this formula, one from Alexandria in space group P4_2/mnm, lies 13 meV per atom below the crystal."]}, "run_times": {"this_property": ["Our DFT code, r²SCAN single point with Bader charges (7 atoms, 576 k-points): 53 s on 4 vCPUs (Intel Xeon)."]}}